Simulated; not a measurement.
{"formula": "MgO", "space_group": "Fm-3m", "property": "the gap in a hybrid that is tuned to an exact condition in this crystal", "method": {"name": "an optimally tuned hybrid, starting from the crystal as relaxed in r²SCAN", "program": "Our DFT code; Quantum ESPRESSO 7.5 and the patched development version 8.0dev_s227 for the tuning; Wannier90 4.0.3", "run_in": "an optimally tuned hybrid", "in_general": "It is a PBE-based variant of Wing et al.'s hybrid (arXiv:2012.03278). Exact exchange has a share 1/ε∞ at long range. At short range it is tuned until removing an electron from a valence Wannier function costs its level's depth. Elements beyond Ni bring spin–orbit coupling. On 16 simple solids' measured cells, ours missed measured gaps by 0.13 eV on average, 0.4 at worst, allowing for omitted zero-point motion. Quantum ESPRESSO gives the energies, Wannier90 the function, pydefect the images' term and our DFT code the bands. Our own scripts find the share and the function's level and spread, and take spin–orbit coupling and off-mesh edges from a simpler hybrid.", "caveats": ["With r²SCAN's permittivity in place of a hybrid's, this version's gaps lay 0.1 eV under the published method's on average in 16 solids, and 0.3 eV under at most."]}, "notes": ["The crystal as relaxed in r²SCAN was calculated, with no atom moved, in a hybrid based on PBE whose share of exact exchange changes smoothly with the distance between electrons, from one value to another, and is half-way at 1.3 Å. That distance, set by a range parameter of 0.2 per bohr, is held fixed. Quantum ESPRESSO and Wannier90 tuned the share, and our DFT code gave the bands.", "The share at short range was tuned on a Wannier function of the topmost isolated valence bands (3 per formula unit), the one whose mean level was highest in a first trial. Its centre is at O, and its spread is 0.88 Å².", "This is the gap of a rigid lattice. Zero-point motion narrows MgO's by 0.5 eV and LiF's by 1.2 (Miglio et al., arXiv:2011.12765; Engel et al., arXiv:2205.04265)."], "values": {"band_gap_by_the_optimally_tuned_hybrid_in_eV": 8.2, "excess_of_the_least_direct_gap_over_the_band_gap_by_the_optimally_tuned_hybrid_in_eV": 0, "tuned_share_of_exact_exchange_at_short_range_in_%": 34.4, "spread_of_the_Wannier_function_that_it's_tuned_on_in_Å²": 0.88}, "structure": {"cell": {"a": 4.204}, "sites": [["Mg", "4a", 0, 0, 0], ["O", "4b", 0.5, 0.5, 0.5]], "relaxed_in": "r²SCAN", "starting_structure": "a measured one from the Crystallography Open Database"}, "notes_on_the_results": {"notes": ["At long range the share is 33.4%, the inverse of the electronic permittivity, which by perturbation theory in r²SCAN is 3.00.", "In exact theory, taking an electron out of the highest filled level costs just that level's depth. A solid's bands are too spread out to show whether a hybrid obeys this, so it is asked of the function. In a cell of 54 atoms, with 0.87 eV added for the hole's periodic images, taking the electron out cost 0.06 eV more than the depth at a share of 33%, and 0.12 eV less than the depth at a share of 37%. A straight line through those gives the tuned share, 34.4%. An error of a tenth in the images' term would move that by 2.0 points.", "Band gap in the tuned hybrid, without spin–orbit coupling: 8.20 eV, direct, at Γ."]}, "run_times": {"this_calculation": ["Our DFT code, r²SCAN DFPT permittivity and Born charges with their ground state (2 atoms, 8×8×8 k-mesh, 8×8×8 k-mesh for the field's response in a reduced basis): 8 s on 4 vCPUs (Intel Xeon).", "pydefect, image-charge correction: 2 s on 4 vCPUs (AMD EPYC).", "Our DFT code, PBE-based global hybrid single point (2 atoms, 7×7×7 k-mesh): 2 s on 16 vCPUs (Intel Xeon).", "Our DFT code, range-separated hybrid single point (2 atoms, 7×7×7 k-mesh): 3 s on 16 vCPUs (Intel Xeon)."]}}